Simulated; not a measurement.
{"formula": "Hf2Co17", "space_group": "R-3m", "property": "plasma frequency and Fermi velocity", "method": {"name": "r²SCAN", "program": "The DFT code and BoltzTraP2 26.3.1", "known_error": "In our tests on 28 metals, its plasma frequencies missed the measured ones by 13% in the median and were mostly too high, most of all in the magnets Fe and FeSn, at 1.7 and 2.6 times the measured."}, "notes": ["BoltzTraP2 interpolated the bands from 2128 irreducible k-points. The sums over the Fermi surface are at 300 K, without spin–orbit coupling. The plasma frequency is Drude's, unscreened. All electrons are taken to have one mean free path λ, which isn't calculated. Correlations that make electrons heavier are left out.", "These are the figures of the magnetic order that is given, and can change much with that order.", "The remaining notes are on the crystal's structure and ground state.", "r²SCAN puts the magnetic metals Cr, Fe and Co too low in energy beside many of their compounds, so one that has been made can seem unstable, most of all where that element is among its competing phases.", "r²SCAN can give a metal moments that are too large, or that the real one lacks, and can choose the wrong order."], "structure": {"cell": {"a": 8.095, "c": 12.004}, "sites": [["Hf", "6c", 0, 0, 0.3405], ["Co", "6c", 0, 0, 0.0959], ["Co", "9d", 0.5, 0, 0.5], ["Co", "18f", 0.3033, 0, 0], ["Co", "18h", 0.1654, 0.8346, 0.4883]], "relaxed_in": "r²SCAN", "starting_structure": "a calculated one from the Alexandria database"}, "values": {"plasma_frequency_eV": 3.66, "rms_fermi_velocity_1e5_m_per_s": 3.07, "resistivity_times_mean_free_path_1e-16_ohm_m2": 14.9, "lowest_plasma_frequency_eV": 3.43, "highest_plasma_frequency_eV": 4.07, "resistivity_times_mean_free_path_along_best_axis_1e-16_ohm_m2": 11.9, "resistivity_times_mean_free_path_along_worst_axis_1e-16_ohm_m2": 17.0, "spin_polarisation_of_current_percent": 69}, "ground_state": {"method": "r²SCAN", "program": "dft", "energy_above_hull_meV_per_atom": 39, "magnetic_order": "ferromagnetic"}, "notes_on_the_results": {"notes": ["The plasma frequency is 3.43 eV in the ab plane and 4.07 along c, with a root mean square of 3.66.", "The resistivity times λ is 17.0 × 10⁻¹⁶ Ω m² in the ab plane and 11.9 along c, with a harmonic mean of 14.9.", "The mean plasma frequency is 3.36 eV for the majority spin and 1.44 eV for the minority spin, which add in squares. In these sums the two spins have 0.17 and 0.48 states per eV and atom, with root-mean-square velocities of 5.53 and 1.41 × 10⁵ m/s. With one relaxation time, the current's spin polarisation is 69%, in favour of the majority spin."]}, "run_times": {"this_property": ["r²SCAN single point with band energies, 25 runs (19 atoms, 400 k-points, spin-polarised): from 55 s (bands at 160 k-points) to 2.9 min (bands at 213 k-points) on 16 vCPUs, summing to 41 min.", "BoltzTraP2, band interpolation and Boltzmann transport, 5 runs (19 atoms): from 6 s (25 bands, 50 irreducible k-points) to 40 s (25 bands, 2,128 irreducible k-points) on 4 vCPUs (Intel Xeon), summing to 79 s.", "Together these used 11 vCPU-hours."]}}